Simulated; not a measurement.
{"property": "migration barrier of a dopant or an impurity", "host": "Ga2O3", "host_structure": "β-phase", "guest": "Na", "defect": "interstitial Na", "charge": 1, "unpaired_electrons": 0, "choice_of_charge": "Only this charge was tried. It needn't be the stable one at a given Fermi level.", "definition": "The highest point of the lowest path that was found on which the guest can travel without end in at least one direction, counted from the defect's lowest form (a form is a relaxed local minimum), at a fixed charge and spin. As for diffusion in equilibrium, the path needn't pass through that form, though a guest that starts there has to get out of it first. The guest may take a host atom's site while that atom stays beside it (within 3.3 Å for the lowest form, unless the path has a lower one, and about 4.5 Å on the way, or 0.3 Å more in the larger cell). It leaves out the energy to form the defect, and any trapping at others.", "method": "Plane-wave PAW DFT in our DFT code, on the host's r²SCAN lattice, with the supercell fixed and all atoms free. Forms were relaxed from many starts and joined by climbing-image elastic bands, in r²SCAN at 420 eV, in 90 sites with one mean-value k-point. The search then went on from its low forms and hops in 240 sites with one mean-value k-point. In all it took 138 relaxations and 89 bands in r²SCAN. r²SCAN's barrier is from single points on the deciding structures, at 520 eV with 2×2×2 k-points. HSE06's adds to each of those the change from r²SCAN to HSE06 in the 90-site cell, where both relaxed the forms and the bands. HSE06 had no search of its own. The barrier has no spin polarisation. Single points at 420 eV, with the searches' k-points, then tested the lowest form and the highest saddle against r²SCAN's triplet and, if that lay under 2.5 eV above, against a start with opposite spins. Warnings about magnetism can come from those. A charged cell has a uniform background, and no correction, which would nearly cancel in a barrier. There is no zero-point, thermal, spin–orbit or added dispersion term.", "known_errors": "Against measured barriers of interstitials, r²SCAN missed 13 in covalent semiconductors, mostly silicon, by 0.11 eV on average (at worst 0.75 too low); 5 of H, Li and He in TiO₂, SnO₂ and In₂O₃ by 0.42 eV on average (at worst 1.15 too low); and 10 loosely measured ones, most in nitrides, by 0.43 eV on average (at worst 1.15 too low). HSE06 did about as well. None was of a halogen or in HfO₂, ZrO₂ or Al₂O₃, and a measured barrier can include trapping or be along a harder direction. The search can miss a lower form or path. A second one, with other random starts and twice the effort, moved 3 of 97 barriers by over 0.1 eV. VASP, on the same structures, came within 0.02 eV of 18 r²SCAN barriers of closed-shell defects in hosts with a gap, on average, and 0.11 at worst.", "migration_barrier_eV": {"r2SCAN": 0.38, "HSE06": 0.37}, "r2SCAN_barrier_is_for_travel": "along [0 1 0]", "directions": {"about": "These are r²SCAN's as relaxed, and those by extent count from form A. Directions and planes are in the conventional cell, and stand for their equivalents, which together may span more dimensions than one path does. All but the lowest had a lighter search, and so are upper bounds.", "r2SCAN_barriers_by_extent_of_travel_eV": {"along [0 1 0]": 0.38, "within the (2 0 -1) plane": 1.51, "in all three dimensions": 1.67}}, "path": {"about": "Structures and energies here are r²SCAN's as relaxed, before the final single points, and energies count from form A. A letter stands for all of a form's copies by symmetry, and a hop may be taken either way. Up to five of the lowest forms are listed, with those on the path. Other atoms than those named may lie well off their sites.", "forms": {"A": {"r2SCAN_energy_eV": 0.0, "is": "Na between the sites. Nearest to the guest are 3 O at 1.97 to 2.12 Å, 2 O at 2.41 Å and 2 Ga at 2.42 Å."}, "B": {"r2SCAN_energy_eV": 0.2, "is": "Na between the sites. Nearest to the guest are 3 O at 2.03 to 2.11 Å, 3 O at 2.36 to 2.46 Å and 2 Ga at 2.45 to 2.53 Å."}, "C": {"r2SCAN_energy_eV": 0.53, "is": "Na 0.8 Å from a site of Ga, with a displaced Ga atom 2.5 Å from it. Nearest to the guest are 3 O at 2.00 to 2.09 Å and 1 O at 2.48 Å."}, "D": {"r2SCAN_energy_eV": 0.69, "is": "Na between the sites. Nearest to the guest are 6 O at 1.99 to 2.37 Å and 2 Ga at 2.37 to 2.47 Å."}, "E": {"r2SCAN_energy_eV": 0.77, "is": "Na between the sites. Nearest to the guest are 5 O at 1.98 to 2.42 Å."}}, "hops": [{"hop": 1, "between": ["A", "A"], "largest_moves": "Na by 1.8 Å", "r2SCAN_energies_along_it_eV": [0.0, 0.17, 0.38, 0.17, 0.0], "is_the_highest": true}], "a_sequence_of_hops_that_repeats": [1], "at_the_highest_saddle": "Nearest to the guest are 2 O at 1.97 Å and 2 O at 2.46 Å."}, "r2SCAN_as_relaxed_by_sites_in_the_supercell_eV": {"90": 0.37, "240": 0.38, "90, for the larger cell's form and saddle": 0.37}, "structures": {"about": "The cells are the host's r²SCAN ones. The atoms are those within 4.5 Å of the guest, in Å from it, as r²SCAN relaxed them. The saddle needn't lie beside the lowest form.", "space_group": "C2/m (12)", "conventional_cell_ang": [[12.255, 0.0, 0.0], [0.0, 3.039, 0.0], [-1.386, 0.0, 5.64]], "supercell_ang": [[13.641, 0.0, -5.64], [-2.772, 9.117, 11.281], [-2.772, -9.117, 11.281]], "lowest_form": ["Na 0.00 0.00 0.00", "O -1.96 0.00 0.14", "O 1.08 -1.53 -1.01", "O 1.08 1.53 -1.01", "O 0.08 1.47 1.91", "O 0.08 -1.47 1.91", "Ga 1.61 -1.63 0.79", "Ga 1.61 1.63 0.79", "O 2.44 0.00 1.02", "Ga 1.40 0.00 -2.29", "Ga -2.15 0.00 -1.72", "Ga -1.96 -1.55 1.37", "Ga -1.96 1.56 1.37", "O -0.60 0.00 -2.80", "Ga -0.07 0.00 3.37", "O -2.00 0.00 2.72", "O -1.52 3.02 0.17", "O -1.52 -3.02 0.17", "O 3.26 0.00 -1.90", "O -2.99 1.58 -1.95", "O -2.99 -1.58 -1.95", "Ga -1.95 3.05 -1.61", "Ga -1.95 -3.05 -1.61", "Ga 1.31 -3.05 -2.20", "Ga 1.31 3.05 -2.20", "O 2.48 -3.16 1.04", "O 2.48 3.16 1.04", "O 1.83 0.00 3.73", "O 1.46 1.51 -3.61", "O 1.46 -1.51 -3.61", "O -0.59 -3.01 -2.88", "O -0.59 3.02 -2.88", "O -3.84 1.56 1.07", "O -3.84 -1.56 1.07"], "highest_saddle": ["Na 0.00 0.00 0.00", "O 1.68 0.83 -0.59", "O -1.69 -0.83 0.59", "O -0.37 -0.69 -2.33", "O 0.37 0.70 2.33", "Ga -1.96 -0.83 -1.29", "Ga 1.96 0.83 1.29", "O 1.23 -2.17 -0.59", "O -1.23 2.17 0.59", "Ga 1.74 -0.75 -1.86", "Ga -1.74 0.75 1.86", "Ga 1.72 -2.28 1.19", "Ga -1.72 2.28 -1.19", "O 2.75 -0.79 1.50", "O -2.75 0.79 -1.50", "O 0.30 -2.24 2.40", "O -0.30 2.25 -2.40", "Ga -1.65 -2.33 1.79", "Ga 1.65 2.33 -1.79", "O 1.74 0.75 -3.18", "O -1.74 -0.75 3.18", "Ga -0.19 0.77 -3.81", "Ga 0.19 -0.77 3.81", "O 3.59 -0.78 -1.49", "O -3.59 0.78 1.49", "O -2.76 -2.41 -1.52", "O 2.76 2.41 1.52", "O -1.23 -3.81 0.62", "O 1.23 3.81 -0.62", "O 1.73 -2.25 -3.17", "O -1.73 2.25 3.17", "Ga -1.67 -3.84 -1.16", "Ga 1.67 3.84 1.16", "Ga 1.55 -3.76 -1.75", "Ga -1.55 3.76 1.75", "Ga -0.18 -2.27 -3.84", "Ga 0.18 2.27 3.85", "O -0.32 -3.76 -2.44", "O 0.32 3.76 2.44"]}, "warnings_in_any_run_including_those_set_aside": {"cutoff_below_recommended": "The cutoff of 420 eV is below the recommended 500 eV.", "neb_end_point": "The last end point is at least 0.164 eV higher than another geometry on the same side of the energy maximum, so the barrier from this end point is underestimated.", "lost_moment": "An atom or the cell lost its initial magnetic moment."}, "run_times": ["a first look at one charge, with several r²SCAN relaxations side by side, in our DFT code (91 atoms): 147 s on 16 vCPUs (AMD EPYC).", "a stretch of the search, which is many r²SCAN relaxations and elastic bands, in our DFT code, 4 runs (91 to 241 atoms): 494 to 6,484 s each on 16 vCPUs (AMD EPYC).", "r²SCAN single point, in our DFT code, 2 runs (91 atoms): 18 to 25 s each on 16 vCPUs (AMD EPYC).", "r²SCAN single point, at the higher cutoff and on the finer mesh, in our DFT code, 5 runs (241 atoms): 257 to 347 s each on 16 vCPUs (AMD EPYC).", "relaxations in r²SCAN and then in HSE06, in our DFT code (91 atoms): 82 s on 16 vCPUs (AMD EPYC).", "elastic bands in r²SCAN and then in HSE06, with their ends' relaxations, in our DFT code, 4 runs (91 atoms): 284 to 496 s each on 16 vCPUs (AMD EPYC).", "HSE06 single point, in our DFT code (91 atoms): 65 s on 16 vCPUs (AMD EPYC).", "r²SCAN single points that test a closed shell against spin-polarised states, in our DFT code, 3 runs (91 to 241 atoms): 49 to 212 s each on 16 vCPUs (AMD EPYC)."]}